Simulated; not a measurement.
{"film": "amorphous InGaZnO₄ of low density (4.75 g/cm³)", "defect": "one added H", "method": "Plane-wave PAW DFT in VASP 6.6.1, with the potentials In_d, Ga_d_GW, Zn, O and H, at 450 eV, in a periodic amorphous cell of about 72 metal atoms, made self-consistent at the one k-point (¼, ¼, ¼). Each run begins with a rough one in PBEsol, which in a charged cell gives a BRMIX warning, as it starts from neutral atoms. Every run is a single point at a structure that r²SCAN relaxed in our DFT code, in a cell that a learned potential had quenched. A defect's structure is a minimum from a search about one site. It needn't be the lowest there, nor its charge the stable one. The cell has one defect for about 100 O, and a uniform background cancels any charge. Its O are matched to the perfect film's by the least movement, which also names any vacant site, and a distance from the defect is from the nearest of that site and its H. r²SCAN and LAK are meta-GGAs, and HSE06 is a screened hybrid. A shift is a core electron's binding energy, as XPS sees it, less its element's mean in the perfect cell. An initial-state shift has no hole, and is that of the depth of r²SCAN's 1s level, for the metals too. A shift with the hole comes from the cost in total energy of taking an electron from one atom's O 1s, In 3d, Ga 2p or Zn 2p shell and out of the cell, while the valence electrons relax, without spin, and the atoms and the other core electrons are held. That cost less the 1s level's depth is set against its mean over eight O, or two atoms of that metal, drawn at random from the perfect cell, and the difference is added to the initial-state shift. A defect's cell is aligned with the perfect one on the levels of the half of the atoms that lie furthest from the defect. The atoms described are any hydroxyl's O, the nearest metal to any H on metal and, where electrons are trapped, the nearby metal or pair of metals whose spheres gain most s electrons in r²SCAN. Beside an H, those must also match the metals that hold the electrons in our DFT code. If that leaves no O or no metal, the most changed one is added, which is that within 4 Å whose 1s level the defect moves most, up or down. In, Ga and Zn count as bonded to O within 2.65, 2.35 and 2.5 Å, and to H within 2.45, 2.2 and 2.25, and H to O within 1.3.", "film's_making": "The film is modelled by 8 cubic, periodic and stoichiometric cells of 168 atoms, with no surface and no hydrogen of their own. A learned potential cooled each from a melt, at 10 K/ps from 1,900 to 700 K, in a swollen box that it then released, which left it less dense, with wider voids. r²SCAN relaxed the cells to zero pressure, though a cube keeps a shear stress of about 1 GPa, and aged them: it put a vacancy (neutral, and +2) or a proton at each O, or a hydride beside each metal atom, relaxed, undid that and relaxed again, and kept any form that was over 0.04 eV lower with no O–O or metal–metal bond. A wider search can still find lower ones. A sputtered or ALD film isn't made so, and its structure may differ.", "known_errors": "An initial-state shift can have the wrong sign beside a defect: in our first 450 or so defects, r²SCAN's hole added 0.4 to 1.0 eV at a hydroxyl, and took 0.3 to 1.0 eV from a metal with trapped electrons, 0.2 ± 0.1 from a hydride's metal and 0.1 ± 0.2 from an O beside a vacancy. Beside a charged defect that was alone, with no free carriers, the shifts would be roughly 0.2 eV higher for each positive charge and lower for each negative one, which can be 100% of them, and that isn't added. The few drawn atoms leave the zero of the shifts with a hole unsure by about 0.04 eV, or 8% of a shift of 0.5 eV. In five defects' cells, a cutoff of 600 eV or four k-points moved r²SCAN's shifts by at most 0.01 eV, or 2% of their mean size. Between gases, such shifts were within about 5% of those of PySCF with all electrons, though each metal had only two or three gases. No larger cell was tried, and no second code has repeated a film.", "lab_check": "Against hydroxyls' measured O 1s shifts in eight crystalline hydroxides and oxyhydroxides, r²SCAN's were 14% (0.16 eV) off on average, mostly too small, which passes our bar of 25%. LAK's and HSE06's were 12% off. In amorphous InGaZnO₄, ZnGa₂O₄ and ZnAl₂O₄, seven separations of O 1s from a metal's line, less the same in that metal's own oxide, were 92% (0.23 eV) off in r²SCAN, which misses that bar, though the sources themselves scatter by 0.1 to 0.3 eV. The shifts of metal–metal bonds in GaSe and InSe had the right sign and were 33% too small, but are too few for a test. No shift at a vacancy or a hydride was checked.", "series": "XPS shifts: added H atoms in amorphous InGaZnO₄ of low density (4.75 g/cm³)", "cell": {"name": "cell 6, site 164", "atoms_with_no_defect": "In24 Ga24 Zn24 O96", "side_Å": 13.84, "film's_density_g/cm³": 4.75}, "charge": "+1", "hydrogen_is": "a hydroxyl", "atoms_within_4_Å_of_the_defect_or_described_below,_by_their_numbers_in_this_cell,_xyz_in_Å": "H 168: 0.00 0.00 0.00; O 164: 0.16 0.73 0.63; O 112: -0.07 -1.99 -0.11; O 161: -0.70 -0.27 -2.25; In 16: -1.78 1.63 1.34; In 17: 0.65 0.04 2.70; Ga 39: 1.74 -2.15 0.54; In 20: 1.28 2.55 -0.07; Ga 46: -0.69 -2.10 -1.91; Zn 56: 0.90 0.56 -2.82; O 103: -3.12 0.59 0.19; O 138: 0.49 2.37 -2.07; O 157: -1.04 -1.31 2.75; O 118: 2.95 -1.31 -0.59; In 13: -1.40 -2.72 1.31; O 114: 1.95 -1.59 2.25; O 144: -0.76 3.28 0.33; O 122: 2.93 1.63 -1.06; O 155: 2.77 1.04 1.97; O 125: -0.77 1.58 3.14; Ga 42: -2.16 0.63 -3.13; O 116: -2.46 -2.51 -1.81", "about_this_form": ["A wider search in r²SCAN has since found a lower form at this site and charge."], "atoms": [{"line": "O 1s of atom 164", "is": "a hydroxyl's O", "neighbours_(and_how_many_O_each_metal_has)": "In at 2.24 Å (6 O), In at 2.25 Å (6 O), In at 2.25 Å (5 O); H at 0.977 Å", "from_the_defect_Å": 0.98, "in_the_perfect_film": "In at 2.08 Å (5 O), In at 2.09 Å (6 O), In at 2.12 Å (5 O)", "moved_from_there_Å": 0.15, "initial-state_shift_in_r²SCAN_eV": 1.18, "of_which_the_change_from_the_perfect_film_eV": 1.68, "shift_with_the_hole_eV": {"r²SCAN": 1.74, "LAK": 1.89, "HSE06": 1.79}}, {"line": "In 3d of atom 16", "is": "the most changed metal within 4 Å", "neighbours": "O at 2.05, 2.06, 2.19, 2.25 and 2.31 Å; nearest metal In at 3.20 Å", "from_the_defect_Å": 2.76, "in_the_perfect_film": "O at 2.05, 2.10, 2.12, 2.20 and 2.41 Å; nearest metal In at 3.07 Å", "moved_from_there_Å": 0.14, "initial-state_shift_in_r²SCAN_eV": 0.68, "of_which_the_change_from_the_perfect_film_eV": 0.44, "shift_with_the_hole_eV": {"r²SCAN": 0.6, "LAK": 0.64, "HSE06": 0.65}}], "other_atoms_within_4_Å": {"columns": "the atom (and its neighbours), its distance from the defect in Å, its initial-state shift in r²SCAN, and the change in that from the perfect film, in eV", "rows": ["O 112 (InGa2) 2.00 0.80 0.35", "O 161 (Ga2Zn) 2.37 0.45 0.22", "In 17 (6 O) 2.78 -0.22 0.37", "Ga 39 (4 O) 2.82 -0.01 0.13", "In 20 (6 O, was 5 O) 2.85 0.56 0.41", "Ga 46 (4 O) 2.92 0.33 0.20", "Zn 56 (3 O) 3.01 0.78 0.18", "O 103 (In3) 3.18 0.02 0.15", "O 138 (In3Zn) 3.19 0.24 0.13", "O 157 (In3) 3.22 -0.07 0.20", "O 118 (InGaZn) 3.28 0.18 0.10", "In 13 (4 O) 3.33 0.56 0.20", "O 114 (In2Ga) 3.37 -0.39 0.16", "O 144 (In3Zn) 3.39 0.84 0.27", "O 122 (In2Zn2) 3.52 0.01 0.12", "O 155 (In3Ga) 3.56 -0.04 0.21", "O 125 (In2Zn) 3.60 0.00 0.33", "Ga 42 (4 O) 3.86 -0.37 0.11", "O 116 (InGa2) 3.95 -0.04 0.07"]}, "initial-state_shifts_in_r²SCAN_of_the_cell's_95_O_other_than_a_hydroxyl's": {"mean_change_from_the_perfect_film_of_the_12_within_4_Å_eV": 0.19, "greatest_eV": {"here": 1.25, "at_the_same_sites_in_the_perfect_film": 1.05}, "number_over_+0.8_eV": {"here": 5, "at_the_same_sites_in_the_perfect_film": 2}}, "rough_addition_to_the_shifts_beside_the_defect_if_it_were_alone,_with_no_background_or_free_carriers,_as_a_point_charge_in_the_film's_calculated_static_permittivity_eV": 0.31, "mean_seconds_for_one_hole_on_16_vCPUs,_with_the_last_two_starting_from_r²SCAN's_orbitals": {"the start in PBEsol": 358, "r²SCAN": 670, "LAK": 854, "HSE06": 3374}, "run_times": ["r²SCAN ground state, with core levels and field gradients, in VASP, 2 runs (168 to 169 atoms): 636 to 1,453 s each on 16 vCPUs (Intel Xeon).", "single points with a core hole in r²SCAN, then LAK, then HSE06, in VASP, 2 runs (169 atoms): 5,246 to 5,272 s each on 16 vCPUs (AMD EPYC, Intel Xeon).", "LAK ground state, with core levels and field gradients, in VASP (169 atoms): 1,205 s on 16 vCPUs (AMD EPYC).", "HSE06 ground state, with core levels and field gradients, in VASP (169 atoms): 2,971 s on 16 vCPUs (AMD EPYC)."]}